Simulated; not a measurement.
{"fragment": "SiCl4", "formula": "SiCl4", "face": "Ru(0001)", "about": "Part of a network of reactions for the thermal atomic layer deposition of Ru on itself. The slab was cut from the crystal at rev-vdW-DF2's lattice (a = 2.711, c = 4.276 Å), and is 6.4 Å thick, with its lowest 50% of atoms held. In rev-vdW-DF2's tests of this slab with Cl, CO and an adatom, a finer k-mesh than the energies' moved an energy of adsorption by up to 0.01 eV (0.5%), a wider cell (where the site was the same) by 0.01 eV (0.6%), and more held layers by 0.07 eV (3.3%), where the percentages are of those energies' mean size.", "method": "Plane-wave PAW DFT. rev-vdW-DF2 made the structures and vibrations, from starts that learned potentials proposed, and r²SCAN+rVV10, optB88-vdW and RPBE are single points on those structures. optB88-vdW is close kin to rev-vdW-DF2, so their agreement shows little, and RPBE has no dispersion, so it binds large fragments too weakly. A star marks what is adsorbed. Each fragment is alone in its cell on a clean face, where a film that grows is crowded and rough. Energies are electronic, with no zero-point energy unless they say so. The slab is Ru64, with its lowest 32 atoms held, in a cell of 1.02 nm² by 25 Å, with a dipole correction. Its k-mesh is 2×2 shifted for structures and 3×3 shifted for energies, which are extrapolated from a Gaussian smearing of 0.2 eV. Each energy had a search for lower electronic states. rev-vdW-DF2's also tested for a magnet, and the other methods have spin only where it found one. Free molecules and solids were relaxed in rev-vdW-DF2 too, in cells and meshes of their own, and each method has one cutoff for them and the slab. Atoms count as bonded within 1.22 times the sum of their covalent radii plus 0.1 Å, and hollows of different stacking aren't told apart. Wavenumbers are with the slab held still, so by the reduced mass the stretch of a bond to one of its atoms is too low, by up to about half where that atom is much the lighter.", "search": "The learned potential PET-MAD relaxed 112 starts, which were made by bringing the free molecule down onto the face, so a form that lies behind a barrier isn't among them. It then tried 96 changes to the lowest. Another learned potential relaxed 144 more starts. DFT relaxed 5 of the proposed structures.", "known_errors": ["Against 9 binding energies of H, O and small molecules on Ru, Rh and Ir, derived from measurements, the mean absolute error was 0.33 eV (29% of the mean size) in rev-vdW-DF2, 0.49 (43%) in r²SCAN+rVV10, 0.33 (29%) in optB88-vdW and 0.29 (25%) in RPBE. In rev-vdW-DF2, all of them were too strong. RPBE's error is mostly that of NH₃ and two alkanes, which it binds too weakly or not at all. In rev-vdW-DF2, 7 differences between them of over 0.2 eV (0.61 on average) were 25% off, and 100% had the right sign. So rev-vdW-DF2 missed our pass mark (0.2 eV and 25%, with differences under 50% off and 85% right in sign). Trends between faces are barely tested. No measured case had a halogen, a precursor or a large ligand, or was on Mo or a compound.", "A random 75 early fragments were searched again, about three times as hard and from another seed. In rev-vdW-DF2 that found a state over 0.1 eV lower (3% of a mean formation energy) in 6 of them, by at most 0.8 eV. The larger ones among them had had about 50 to 65 starts on PET-MAD, where later ones have 112."], "adsorption_energy_eV": {"reaction": "SiCl4(g) → SiCl4*", "rev-vdW-DF2": -0.6, "r²SCAN+rVV10": -0.85, "optB88-vdW": -0.63, "RPBE": 0.76, "range": "1.61 eV, 227% of their mean size (0.25 eV without RPBE)", "signs": "differ, but only by RPBE's"}, "formation_energy_eV": {"reaction": "4 HCl(g) + SiH4(g) → SiCl4* + 4 H2(g)", "rev-vdW-DF2": -3.76, "r²SCAN+rVV10": -4.18, "optB88-vdW": -3.89, "RPBE": -1.99, "range": "2.19 eV, 63% of their mean size (0.42 eV without RPBE)", "signs": "agree"}, "desorption": {"about": "Whole, by detailed balance with an ideal gas, assuming that every collision sticks with no barrier, on 15 sites a nm². It may react sooner. The adsorbate's atoms vibrate harmonically on a rigid slab, with imaginary modes and those under 50 cm⁻¹ raised to that, which understates the entropy of what is loosely bound.", "°C": [200, 300, 400], "rev-vdW-DF2_zero_point_change_on_adsorbing_eV": 0.01, "free_energy_of_adsorption_at_10_Pa_eV": {"rev-vdW-DF2": [0.59, 0.82, 1.05], "r²SCAN+rVV10": [0.33, 0.57, 0.8], "optB88-vdW": [0.56, 0.79, 1.02]}, "log10_rate_constant_per_s": {"rev-vdW-DF2": [10.0, 10.9, 11.6], "r²SCAN+rVV10": [7.4, 8.7, 9.7], "optB88-vdW": [9.7, 10.7, 11.3], "range": [2.6, 2.2, 1.9]}, "unbound_at_this_structure_or_too_weakly_bound_for_a_rate_in": ["RPBE"]}, "in_rev-vdW-DF2": {"bonded": "Cl to 1 Ru (×3)", "bonds_to_the_slab_Å": {"Cl1–Ru(s)": [2.65], "Cl3–Ru(s)": [2.65], "Cl5–Ru(s)": [2.65]}, "own_bonds_Å": {"Cl1–Si2": 2.06, "Si2–Cl3": 2.06, "Si2–Cl4": 2.03, "Si2–Cl5": 2.06}, "bader_charge_e": -0.04, "bader_charges_e": {"Cl1": -0.71, "Si2": 2.78, "Cl3": -0.71, "Cl4": -0.7, "Cl5": -0.71}, "work_function_eV": {"clean": 5.3, "with_it": 4.28}, "d_band_centre_of_the_bonded_atoms_when_clean_eV": -1.46, "largest_move_of_a_slab_atom_Å": 0.05, "wavenumbers_cm-1": "39 39 46 69 70 70 144 144 181 185 185 345 530 530 581", "structure_Å": "Cl1 0.00 0.00 2.66; Si2 1.67 -0.96 3.39; Cl3 1.67 -2.90 2.66; Cl4 1.67 -0.96 5.42; Cl5 3.34 0.00 2.66; Ru(s) 0.28 -0.17 0.04; Ru(s) 1.67 -2.56 0.04; Ru(s) 3.05 -0.17 0.04"}, "run_times": ["a search for a fragment's poses with the learned potential PET-MAD (69 atoms): 398 s on 16 vCPUs (Intel Xeon).", "relaxations with a learned potential, and not DFT (69 atoms): 11 s on one shared H100.", "rev-vdW-DF2 relaxation of a slab, 6 runs (64 to 69 atoms): 29 to 436 s each on 16 vCPUs (AMD EPYC, Intel Xeon).", "rev-vdW-DF2 single point on a slab, with a search for lower electronic states, 3 runs (64 to 69 atoms): 18 to 319 s each on 16 vCPUs (AMD EPYC).", "r²SCAN+rVV10 single point on a slab, with a search for lower electronic states, 2 runs (64 to 69 atoms): 115 to 229 s each on 16 vCPUs (AMD EPYC, Intel Xeon).", "optB88-vdW single point on a slab, with a search for lower electronic states, 2 runs (64 to 69 atoms): 35 to 76 s each on 16 vCPUs (AMD EPYC, Intel Xeon).", "RPBE single point on a slab, with a search for lower electronic states, 2 runs (64 to 69 atoms): 31 to 34 s each on 16 vCPUs (AMD EPYC).", "rev-vdW-DF2 force constants of an adsorbate by finite differences in the DFT code (69 atoms): 375 s on 16 vCPUs (AMD EPYC)."]}